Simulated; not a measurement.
{"formula": "RhIr2Sn4", "space_group": "C2/m", "property": "electric field gradients and quadrupole couplings", "method": {"name": "r²SCAN", "program": "dft", "known_error": "These runs use's own PAW data, which differ from the ground state's."}, "notes": ["The gradients are for atoms at rest. Vzz is the tensor's principal value of largest size. A coupling is the size of eQVzz/h, for the isotope's tabulated quadrupole moment Q (Stone, IAEA, INDC(NDS)-0833, 2021). A site's number counts its element's sites in the structure's order.", "Spin–orbit coupling is left out, which can move the gradients at and beside Ir and Sn. In our tests it moved some heavy elements' by next to nothing, and Bi's in Bi₂Se₃ by over half."], "caution": "Some of these results are doubtful; see the notes after them.", "structure": {"cell": {"a": 12.948, "b": 3.945, "c": 6.324, "beta": 113.27}, "sites": [["Rh", "2a", 0, 0, 0], ["Ir", "4i", 0.2454, 0, 0.3022], ["Sn", "4i", 0.156, 0, 0.8283], ["Sn", "4i", 0.4033, 0, 0.7128]], "relaxed_in": "r²SCAN", "starting_structure": "a calculated one from the Alexandria database"}, "values": {"sites": {"Rh": {"Vzz_1e21_V_per_m2": -3.3, "asymmetry": 0.82}, "Ir": {"Vzz_1e21_V_per_m2": -10.1, "asymmetry": 0.73, "Vzz_axis": "at 31° to its shortest bond (to Sn)", "isotope": "191Ir", "quadrupole_coupling_size_MHz": 200, "highest_NQR_line_MHz": 108}, "Sn1": {"Vzz_1e21_V_per_m2": -18.2, "asymmetry": 0.95}, "Sn2": {"Vzz_1e21_V_per_m2": 26.6, "asymmetry": 0.39}}}, "ground_state": {"method": "r²SCAN", "program": "dft", "energy_above_hull_meV_per_atom": 59, "magnetic_order": "none"}, "notes_on_the_results": {"notes": ["By Löwdin's projections in the DFT code, Ir's d orbitals hold 8.23 electrons, and dxy + dx²−y² − (dxz + dyz)/2 − dz² is +0.07, with z along the axis of Vzz. These counts move charge from anions to cations, so they compare only between sites with like neighbours, and to about 0.03 electron. A positive imbalance makes Vzz more positive, but uneven p orbitals, which aren't counted, often outweigh it.", "The gradient at Ir is less sure than the known error says.", "At Rh, Sn1 and Sn2, a coarser mesh of k-points may change the gradient by up to a quarter, or by 0.04 × 10²¹ V/m² where it is small.", "Where the asymmetry is near 1, Vzz's sign and axis say little."]}, "run_times": {"this_property": ["r²SCAN single point with electric field gradients (7 atoms, 3,000 k-points): 48 s on 16 vCPUs (Intel Xeon).", "r²SCAN single point with electric field gradients on a coarser k-mesh as a check (7 atoms, 1,470 k-points): 2.7 min on 4 vCPUs (Intel Xeon).", "r²SCAN single point (7 atoms, 648 k-points): 21 s on 16 vCPUs (Intel Xeon).", "Together these used 29 vCPU-minutes."]}}